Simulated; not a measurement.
{"formula": "LaGeBi", "space_group": "Cmcm", "property": "plasma frequency and Fermi velocity", "method": {"name": "r²SCAN+rVV10", "program": "The DFT code and BoltzTraP2 26.3.1", "known_error": "In our tests on 28 metals, its plasma frequencies missed the measured ones by 13% in the median and were mostly too high, most of all in the magnets Fe and FeSn, at 1.7 and 2.6 times the measured."}, "notes": ["BoltzTraP2 interpolated the bands from 11218 irreducible k-points. The sums over the Fermi surface are at 300 K, without spin–orbit coupling. The plasma frequency is Drude's, unscreened. All electrons are taken to have one mean free path λ, which isn't calculated. Correlations that make electrons heavier are left out."], "structure": {"cell": {"a": 4.551, "b": 17.757, "c": 4.205}, "sites": [["La", "4c", 0, 0.0976, 0.25], ["Ge", "4c", 0, 0.4559, 0.25], ["Bi", "4c", 0, 0.7472, 0.25]], "relaxed_in": "r²SCAN+rVV10", "starting_structure": "a calculated one from the Alexandria database"}, "values": {"plasma_frequency_eV": 4.71, "rms_fermi_velocity_1e5_m_per_s": 9.17, "resistivity_times_mean_free_path_1e-16_ohm_m2": 23.2, "lowest_plasma_frequency_eV": 1.74, "highest_plasma_frequency_eV": 6.03, "resistivity_times_mean_free_path_along_best_axis_1e-16_ohm_m2": 16.0, "resistivity_times_mean_free_path_along_worst_axis_1e-16_ohm_m2": 86.7}, "ground_state": {"method": "r²SCAN+rVV10", "program": "dft", "energy_above_hull_meV_per_atom": 26, "magnetic_order": "none"}, "notes_on_the_results": {"notes": ["The plasma frequency is 6.03 eV along a, 5.20 along c and 1.74 along b, with a root mean square of 4.71. On their own k-mesh, these sums have 0.29 states per eV and atom at the Fermi level.", "The resistivity times λ is 16.0 × 10⁻¹⁶ Ω m² along a, 18.0 along c and 86.7 along b, with a harmonic mean of 23.2."]}, "run_times": {"this_property": ["r²SCAN+rVV10 single point with band energies (6 atoms, 270 k-points, bands at 88 k-points): 22 s on 4 vCPUs (AMD EPYC).", "r²SCAN+rVV10 single point with band energies, 14 runs (6 atoms, 270 k-points): from 8 s (bands at 216 k-points) to 36 s (bands at 2,804 k-points) on 16 vCPUs (AMD EPYC), summing to 4.7 min.", "BoltzTraP2, band interpolation and Boltzmann transport, 4 runs (6 atoms): from 8 s (5 bands, 88 irreducible k-points) to 21 s (5 bands, 1,454 irreducible k-points) on 4 vCPUs (AMD EPYC), summing to 47 s.", "BoltzTraP2, band interpolation and Boltzmann transport, 2 runs (6 atoms, 5 bands): 43 s (4,038 irreducible k-points) and 7.8 min (11,218 irreducible k-points) on 32 vCPUs (AMD EPYC).", "Together these used 5.9 vCPU-hours."]}}